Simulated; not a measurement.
{"formula": "MgSc2S4", "space_group": "Fd-3m", "property": "effective masses", "method": {"name": "r²SCAN without spin–orbit coupling or phonons, as the bare bands' conductivity masses, averaged over each edge's carriers at 300 K", "program": "The DFT code and BoltzTraP2 26.3.1", "known_error": "In our tests against HSE06 with spin–orbit coupling, r²SCAN's mean masses were 8% off for the electrons of 12 semiconductors and 13% off for the holes of nine, which were mostly too light."}, "notes": ["The distance to the next band is the least at one k-point, among the states within 0.1 eV of the edge.", "Spin–orbit coupling splits a degenerate valence top, and in our tests on nine cubic crystals made the holes' density-of-states mass 1.8 times lighter.", "The remaining notes are on the crystal's structure and ground state.", "The gap in r²SCAN is typically 20 to 30% too narrow, by our tests."], "structure": {"origin_choice": 2, "cell": {"a": 10.663}, "sites": [["Mg", "8a", 0.125, 0.125, 0.125], ["Sc", "16d", 0.5, 0.5, 0.5], ["S", "32e", 0.2577, 0.2577, 0.2577]], "relaxed_in": "r²SCAN", "starting_structure": "a measured one from the Crystallography Open Database"}, "values": {"electron_mass_mₑ": 0.69, "electron_density_of_states_mass_mₑ": 0.65, "effective_density_of_conduction_states_at_300_K_per_cm3": 1.3e+19, "conduction_bottom_at": "Γ", "distance_to_the_next_conduction_band_eV": 0.1, "hole_mass_mₑ": 1.1, "hole_density_of_states_mass_mₑ": 2.5, "effective_density_of_valence_states_at_300_K_per_cm3": 9.9e+19, "valence_top_at": "Γ", "distance_to_the_next_valence_band_eV": 0.0}, "ground_state": {"method": "r²SCAN", "program": "dft", "energy_above_hull_meV_per_atom": 0, "magnetic_order": "none"}, "notes_on_the_results": {"notes": ["Three bands meet at the valence top."]}, "run_times": {"this_property": ["r²SCAN single point with band energies, 2 runs (14 atoms, 3×3×3 k-mesh): 5 s (bands at 35 k-points) and 9 s (bands at 16 k-points) on 4 vCPUs.", "r²SCAN single point with band energies, 4 runs (14 atoms, 3×3×3 k-mesh): from 9 s (bands at 65 k-points) to 25 s (bands at 320 k-points) on 16 vCPUs, summing to 62 s.", "BoltzTraP2, band interpolation and Boltzmann transport (14 atoms, 6 bands, 179 irreducible k-points): 8 s on 4 vCPUs (AMD EPYC).", "Together these used 18 vCPU-minutes."]}}